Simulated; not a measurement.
{"material": "amorphous SiO₂/largely crystalline HfO₂ with an oxide layer of 75% Al and 25% Hg", "family": "dipole layers between amorphous silica and largely crystalline hafnia", "design": {"dopant": "Al", "codopant": "Hg", "share": 25}, "added_cations_1e14_per_cm2": {"Al": 5.44, "Hg": 1.81}, "method": "Learned potentials made this structure. NEP89 quenched the two films, and PET-MAD relaxed them, and then, with every mass set to 25 u, melted the middle of the stack at 5000 K, held it at 3200 K for 4.5 ps, cooled it to 1400 K in 9 ps and then to 100 K, and relaxed it. r²SCAN at 500 eV (PAW, Γ point, dipole correction) then relaxed it for up to 12 steps, towards 0.12 eV/Å. Atoms tagged 0 stayed where the potentials put them, and those tagged 2 moved as one body. The undoped stacks' and crystalline oxides' values were calculated beforehand in the DFT code, with the same PAW files. A threshold shift is the vacuum step of a blank, which is the same stack with a layer of HfO₂, less this stack's.", "check_against_measurements": "This method missed its check: for six elements, differences between mean shifts were 0.32 V off, where 0.25 was allowed and predicting no change gives 0.44. That supports a large change's direction, and not its size. The other quantities are unchecked. Measured with Al alone, in other stacks: +40 mV for each 10¹⁴/cm² (Suarez-Segovia et al., IEEE Electron Device Letters), and +0.12 V for 0.56 nm of its oxide (Zheng et al., IEEE Transactions on Electron Devices, 2022). No measured shift was compared for Hg.", "limits": "There is no silicon channel, gate metal or fixed charge, and the layer was put at the interface by hand. The potentials have no explicit long-range electrostatics. PET-MAD's energies favour large dipoles more than r²SCAN's do, so it probably exaggerates differences between layers. The slab's free faces can set its gap. The melt's height is fixed by an assumed volume for each oxide, which the added thickness mostly repeats.", "note": "This is one small glass. Its step scatters from glass to glass by 0.6 to 1.2 V, depending on the layer, so only the mean of many is a prediction. A state's shares are as the DFT code divides it among the atoms, and another division would give other shares.", "zero_of_the_shifts": "The blank only adds HfO₂ to HfO₂, which should shift nothing, yet its vacuum step lies 0.26 ± 0.05 V from that of the stack with no layer, for an unknown cause. So the zero of these shifts is unsure by about that much, and those from the blank were mostly more negative than the measured ones.", "threshold_shift_of_all_cells_V": {"mean": -0.363, "standard_error": 0.088, "cells": 101, "mean_from_the_stack_with_no_layer": -0.082}, "r2SCAN": {"vacuum_step_hafnia_less_silica_eV": -1.335, "slab_gap_eV": 3.445, "highest_filled_state_shares": {"Si": 0.02, "O": 0.82, "Hf": 0.01, "Al": 0.01, "Hg": 0.13}, "lowest_empty_state_shares": {"Si": 0.02, "O": 0.46, "Hf": 0.39, "Al": 0.01, "Hg": 0.12}, "threshold_shift_V": -0.205, "largest_force_left_eV_per_angstrom": 0.099, "dopants": {"Al": {"effective_coordination_number": 3.91, "oxygen_bond_angstrom": 1.761, "share_of_its_oxygens_on_Si": 0.42, "share_of_its_oxygens_on_Hf": 0.47}, "Hg": {"effective_coordination_number": 3.19, "oxygen_bond_angstrom": 2.151, "share_of_its_oxygens_on_Si": 0.29, "share_of_its_oxygens_on_Hf": 0.29}}, "Si_O_Si_bridges": 41, "oxygens_on_one_Si": 13, "O_O_bonds": 0}, "structure_from_the_learned_potentials": {"cell_angstrom": [10.5, 10.5, 29.0], "elements": "Si O Si O O O O Si Si Si O Si Si O O O O O Si O O O Si Si O O Si O O Si Si O Si O O O O O Si O O Si O O O O O Si Si O O O O Si Si O O O O O O Si Si O O O O Si O Si O O O Hf Hf O Hf Hf O Hf Hf O O O O O O O O O Hf Hf Hf O O O O O O O Hf Hf Hf Hf O O O O Hf O O O Hf O O Hf O O O O O Hf O O O O O Hf O O O O Hf O Hf Hf Hf Hf O O O O O Hf O O Al Al O O O O O O O Hg Al Hg Al O Al Al O", "tags": "1111100100001101100111010101011000010011100001010010110000011100101110112221112112112111112221111212111212121111121222121121221211121111121112211111111111111111111", "positions_angstrom": [[6.318, 6.931, 9.644], [0.66, 9.954, 12.167], [1.908, 4.312, 10.728], [5.442, 2.221, 12.319], [7.334, 0.34, 10.081], [4.228, 0.771, 6.086], [3.615, 0.023, 8.44], [10.301, 6.432, 10.227], [8.544, 1.323, 6.202], [1.654, 8.799, 6.706], [7.317, 7.693, 6.183], [6.32, 3.353, 6.238], [7.773, 5.772, 11.866], [8.572, 3.238, 15.157], [10.498, 6.438, 8.627], [6.403, 6.192, 11.108], [8.833, 5.915, 10.665], [3.289, 8.769, 6.537], [4.272, 9.977, 7.056], [6.708, 8.449, 9.922], [10.387, 1.932, 11.745], [2.565, 8.197, 11.574], [1.027, 1.058, 5.917], [5.881, 3.096, 9.242], [3.034, 5.487, 8.103], [4.664, 2.083, 9.772], [7.544, 6.204, 6.826], [0.06, 7.91, 10.778], [8.376, 9.32, 8.066], [4.975, 1.342, 11.129], [7.767, 1.838, 14.724], [3.107, 3.1, 7.212], [0.102, 6.146, 7.047], [7.594, 2.522, 5.653], [7.888, 10.376, 5.786], [7.075, 3.017, 10.304], [9.104, 5.886, 6.519], [1.35, 9.315, 8.248], [0.645, 2.849, 12.9], [9.838, 0.123, 9.9], [0.796, 5.427, 10.966], [2.081, 4.222, 7.747], [1.308, 1.248, 7.523], [0.946, 4.78, 6.74], [2.177, 1.953, 5.139], [1.959, 3.309, 11.987], [8.712, 1.345, 7.846], [6.664, 9.639, 10.98], [7.343, 9.203, 6.786], [6.665, 4.953, 6.245], [7.207, 9.203, 12.391], [1.139, 9.95, 5.659], [5.106, 10.259, 11.189], [4.041, 5.558, 9.335], [8.544, 0.18, 8.97], [5.803, 9.532, 7.178], [6.145, 2.661, 7.716], [0.892, 7.412, 6.398], [7.179, 6.339, 8.404], [7.644, 4.364, 12.637], [1.596, 3.692, 9.231], [0.39, 0.574, 11.036], [2.012, 0.276, 8.634], [4.918, 3.121, 5.401], [3.339, 5.089, 10.702], [10.025, 1.533, 5.557], [1.779, 0.757, 10.154], [1.0, 8.344, 12.047], [5.287, 4.569, 9.114], [3.613, 2.255, 5.912], [4.725, 7.01, 9.34], [0.597, 7.458, 13.315], [2.051, 9.679, 22.012], [9.057, 8.008, 23.142], [0.318, 5.571, 21.534], [9.391, 9.356, 17.852], [9.074, 2.62, 20.85], [9.283, 2.598, 17.08], [9.067, 4.582, 22.04], [3.749, 5.392, 17.619], [5.62, 7.328, 19.223], [7.308, 6.763, 23.27], [7.537, 5.612, 15.853], [7.133, 0.977, 20.712], [5.555, 1.616, 22.716], [2.076, 9.684, 18.147], [7.596, 6.414, 19.378], [5.575, 1.96, 19.044], [1.051, 1.885, 14.12], [4.934, 0.107, 17.535], [3.798, 0.28, 22.549], [7.299, 0.28, 22.561], [5.555, 8.016, 23.136], [3.686, 6.37, 19.595], [3.796, 3.601, 20.577], [10.359, 4.158, 13.395], [1.926, 1.798, 19.009], [3.81, 9.202, 23.852], [0.313, 1.089, 20.76], [9.058, 1.612, 22.732], [0.379, 0.258, 18.834], [2.078, 2.61, 17.23], [2.2, 7.994, 19.365], [3.818, 5.574, 21.532], [5.456, 7.325, 17.271], [2.057, 1.616, 22.714], [9.213, 4.475, 18.084], [2.046, 7.109, 21.336], [7.324, 5.054, 17.679], [4.018, 0.909, 20.696], [7.205, 3.066, 17.363], [4.194, 8.838, 19.488], [2.035, 2.681, 20.921], [5.568, 4.588, 22.029], [6.222, 1.791, 15.187], [0.297, 0.278, 22.559], [5.548, 7.108, 21.33], [3.807, 6.761, 23.273], [8.571, 0.881, 15.83], [0.303, 9.198, 23.861], [0.4, 1.226, 16.941], [5.513, 10.458, 19.569], [7.297, 9.201, 23.861], [0.501, 3.643, 16.543], [2.067, 4.586, 22.031], [0.308, 6.757, 23.279], [7.359, 3.67, 20.487], [7.323, 5.572, 21.532], [2.106, 4.412, 18.277], [0.05, 6.463, 19.417], [3.533, 8.713, 15.782], [5.556, 9.681, 22.0], [5.494, 2.063, 17.011], [0.333, 8.982, 19.907], [9.063, 5.201, 14.552], [9.018, 8.08, 19.471], [5.589, 2.715, 20.95], [2.054, 8.011, 23.141], [2.059, 6.91, 17.673], [8.17, 6.673, 13.191], [0.299, 3.667, 20.53], [9.06, 7.105, 21.334], [9.051, 9.675, 22.015], [0.461, 5.472, 17.625], [6.986, 8.922, 19.46], [8.011, 8.682, 15.253], [9.154, 9.646, 16.055], [7.157, 2.785, 12.066], [9.287, 1.741, 18.931], [2.729, 0.917, 16.071], [0.274, 9.658, 15.339], [3.979, 3.34, 16.897], [7.934, 1.654, 13.148], [5.598, 7.672, 14.137], [10.282, 6.133, 15.865], [4.078, 7.893, 12.783], [7.317, 8.167, 13.807], [1.6, 7.696, 15.155], [4.735, 7.416, 15.683], [5.52, 5.086, 18.56], [3.364, 9.999, 16.938], [1.095, 0.659, 15.316], [3.802, 5.939, 15.735]]}, "structure_after_r2SCAN": {"cell_angstrom": [10.5, 10.5, 29.0], "elements": "Si O Si O O O O Si Si Si O Si Si O O O O O Si O O O Si Si O O Si O O Si Si O Si O O O O O Si O O Si O O O O O Si Si O O O O Si Si O O O O O O Si Si O O O O Si O Si O O O Hf Hf O Hf Hf O Hf Hf O O O O O O O O O Hf Hf Hf O O O O O O O Hf Hf Hf Hf O O O O Hf O O O Hf O O Hf O O O O O Hf O O O O O Hf O O O O Hf O Hf Hf Hf Hf O O O O O Hf O O Al Al O O O O O O O Hg Al Hg Al O Al Al O", "tags": "1111100100001101100111010101011000010011100001010010110000011100101110112221112112112111112221111212111212121111121222121121221211121111121112211111111111111111111", "positions_angstrom": [[6.3, 6.981, 9.608], [0.668, 9.996, 12.155], [1.927, 4.364, 10.714], [5.403, 2.298, 12.304], [7.312, 0.384, 10.034], [4.228, 0.771, 6.086], [3.615, 0.023, 8.44], [10.3, 6.462, 10.221], [8.544, 1.323, 6.202], [1.654, 8.799, 6.706], [7.317, 7.693, 6.183], [6.32, 3.353, 6.238], [7.76, 5.823, 11.826], [8.564, 3.299, 15.06], [10.498, 6.438, 8.627], [6.397, 6.267, 11.08], [8.841, 5.914, 10.645], [3.289, 8.769, 6.537], [4.272, 9.977, 7.056], [6.648, 8.509, 9.873], [10.391, 1.988, 11.694], [2.554, 8.252, 11.481], [1.027, 1.058, 5.917], [5.858, 3.123, 9.226], [3.034, 5.487, 8.103], [4.612, 2.148, 9.767], [7.544, 6.204, 6.826], [0.024, 7.952, 10.758], [8.376, 9.32, 8.066], [4.926, 1.415, 11.125], [7.778, 1.892, 14.632], [3.107, 3.1, 7.212], [0.102, 6.146, 7.047], [7.594, 2.522, 5.653], [7.888, 10.376, 5.786], [7.047, 3.033, 10.285], [9.104, 5.886, 6.519], [1.35, 9.315, 8.248], [0.633, 2.917, 12.845], [9.828, 0.125, 9.908], [0.829, 5.49, 10.955], [2.081, 4.222, 7.747], [1.308, 1.248, 7.523], [0.946, 4.78, 6.74], [2.177, 1.953, 5.139], [1.971, 3.362, 11.971], [8.712, 1.345, 7.846], [6.629, 9.701, 10.929], [7.343, 9.203, 6.786], [6.665, 4.953, 6.245], [7.222, 9.276, 12.321], [1.139, 9.95, 5.659], [5.088, 10.338, 11.177], [4.052, 5.583, 9.316], [8.544, 0.18, 8.97], [5.803, 9.532, 7.178], [6.145, 2.661, 7.716], [0.892, 7.412, 6.398], [7.179, 6.339, 8.404], [7.6, 4.428, 12.607], [1.6, 3.712, 9.236], [0.386, 0.61, 11.021], [2.012, 0.276, 8.634], [4.918, 3.121, 5.401], [3.367, 5.122, 10.692], [10.025, 1.533, 5.557], [1.777, 0.78, 10.146], [1.001, 8.389, 11.996], [5.3, 4.605, 9.079], [3.613, 2.255, 5.912], [4.711, 7.043, 9.296], [0.641, 7.488, 13.264], [2.056, 9.8, 21.88], [9.062, 8.129, 23.01], [0.323, 5.692, 21.402], [9.406, 9.462, 17.735], [9.083, 2.735, 20.715], [9.285, 2.682, 16.972], [9.072, 4.703, 21.907], [3.77, 5.496, 17.486], [5.621, 7.45, 19.098], [7.313, 6.884, 23.138], [7.525, 5.665, 15.79], [7.131, 1.102, 20.584], [5.56, 1.737, 22.584], [2.102, 9.798, 18.036], [7.603, 6.536, 19.257], [5.561, 2.076, 18.918], [1.042, 1.963, 14.065], [4.958, 0.199, 17.418], [3.803, 0.401, 22.417], [7.304, 0.401, 22.428], [5.56, 8.137, 23.003], [3.676, 6.49, 19.454], [3.8, 3.727, 20.455], [10.336, 4.224, 13.321], [1.934, 1.928, 18.87], [3.815, 9.323, 23.72], [0.333, 1.21, 20.633], [9.063, 1.733, 22.6], [0.404, 0.368, 18.718], [2.082, 2.728, 17.086], [2.19, 8.093, 19.23], [3.823, 5.696, 21.4], [5.428, 7.403, 17.156], [2.062, 1.737, 22.582], [9.219, 4.548, 17.999], [2.051, 7.23, 21.203], [7.328, 5.113, 17.616], [4.009, 1.033, 20.566], [7.199, 3.141, 17.256], [4.199, 8.954, 19.371], [2.043, 2.796, 20.787], [5.573, 4.71, 21.897], [6.232, 1.834, 15.089], [0.302, 0.399, 22.427], [5.553, 7.229, 21.198], [3.812, 6.882, 23.141], [8.592, 0.947, 15.732], [0.308, 9.319, 23.728], [0.418, 1.322, 16.827], [5.508, 10.578, 19.45], [7.302, 9.322, 23.729], [0.486, 3.747, 16.429], [2.072, 4.707, 21.899], [0.313, 6.878, 23.147], [7.367, 3.795, 20.351], [7.328, 5.693, 21.4], [2.118, 4.524, 18.138], [0.085, 6.571, 19.313], [3.565, 8.833, 15.656], [5.562, 9.802, 21.868], [5.483, 2.156, 16.89], [0.335, 9.101, 19.8], [9.052, 5.277, 14.487], [9.012, 8.22, 19.365], [5.593, 2.842, 20.817], [2.059, 8.132, 23.009], [2.043, 7.03, 17.523], [8.176, 6.744, 13.129], [0.306, 3.786, 20.403], [9.065, 7.226, 21.202], [9.056, 9.796, 21.883], [0.456, 5.561, 17.524], [6.989, 9.046, 19.345], [8.016, 8.76, 15.157], [9.173, 9.719, 15.943], [7.118, 2.851, 12.037], [9.296, 1.829, 18.817], [2.753, 1.013, 15.964], [0.297, 9.72, 15.25], [3.996, 3.46, 16.771], [7.937, 1.706, 13.056], [5.604, 7.74, 14.023], [10.26, 6.232, 15.783], [4.068, 7.974, 12.694], [7.318, 8.237, 13.718], [1.629, 7.738, 15.095], [4.737, 7.52, 15.561], [5.521, 5.192, 18.489], [3.391, 10.099, 16.824], [1.112, 0.719, 15.231], [3.792, 6.051, 15.606]]}, "run_times": ["melt and quench of 2 cells with the learned potential PET-MAD, 64 runs (163 atoms): 2,232 to 5,127 s each on 4 vCPUs (AMD EPYC, Intel Xeon).", "r²SCAN relaxation, 123 runs (163 atoms): 96 to 1,731 s each on 16 vCPUs (AMD EPYC, Intel Xeon).", "HSE06 single point, 3 runs (163 atoms): 412 to 767 s each on 16 vCPUs (AMD EPYC, Intel Xeon)."]}